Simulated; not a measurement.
{"formula": "MgIrAl2", "space_group": "Cmcm", "property": "Mössbauer parameters", "of": {"nucleus": "193Ir"}, "method": {"name": "r²SCAN", "program": "dft", "known_error": "These runs use's own PAW data, which differ from the ground state's."}, "notes": ["Spin–orbit coupling is left out, which can move the gradients at and beside Ir. In our tests it moved some heavy elements' by next to nothing, and Bi's in Bi₂Se₃ by over half.", "Where the asymmetry is near 1, the signs and Vzz's axis say little."], "values": {"sites": {"Ir": {"isomer_shift_mm_per_s": 1.29, "quadrupole_splitting_mm_per_s": -0.6, "Vzz_1e21_V_per_m2": -3.49, "asymmetry": 0.83, "Vzz_axis": "along c"}}}, "structure": {"cell": {"a": 3.958, "b": 9.354, "c": 7.329}, "sites": [["Mg", "4c", 0, 0.0591, 0.25], ["Ir", "4c", 0, 0.7736, 0.25], ["Al", "8f", 0, 0.3485, 0.057]], "relaxed_in": "r²SCAN", "starting_structure": "a calculated one from the Alexandria database"}, "ground_state": {"method": "r²SCAN", "program": "dft", "energy_above_hull_meV_per_atom": 58, "magnetic_order": "none"}, "notes_on_the_results": {"notes": ["The parameters are for atoms at rest. Velocities are for the γ ray of 73 keV. The splitting has the sign of eQVzz, for the ground level's tabulated quadrupole moment Q of +751 mb (Stone, IAEA, INDC(NDS)-0833, 2021).", "At Ir, a coarser mesh of k-points changes the quadrupole splitting by 0.05 mm/s.", "By Löwdin's projections in the DFT code, Ir's d orbitals hold 8.42 electrons, and dxy + dx²−y² − (dxz + dyz)/2 − dz² is +0.07, with z along the axis of Vzz. These counts move charge from anions to cations, so they compare only between sites with like neighbours, and to about 0.03 electron. A positive imbalance makes Vzz more positive, but uneven p orbitals, which aren't counted, often outweigh it.", "The isomer shift is against Ir metal, from the density at the nucleus by a straight line that is fitted to the measured shifts of 7 sites. So few sites make the known error itself unsure, and five of them are complex ions, which we calculated in salts of our own choice."]}, "run_times": {"this_property": ["r²SCAN single point with electric field gradients (8 atoms, 2,880 k-points): 2.0 min on 4 vCPUs (Intel Xeon).", "r²SCAN single point with electric field gradients on a coarser k-mesh as a check (8 atoms, 1,512 k-points): 43 s on 4 vCPUs (Intel Xeon).", "r²SCAN single point (8 atoms, 800 k-points): 23 s on 4 vCPUs (AMD EPYC).", "Together these used 12 vCPU-minutes."]}}